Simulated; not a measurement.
{"formula": "Cd2BeO3", "space_group": "Cmc2_1", "property": "lattice thermal conductivity", "of": {"temperature_K": 600}, "method": {"name": "the phonons' Boltzmann equation with three-phonon, four-phonon and isotope scattering, and wave-like tunnelling between branches, on forces from r²SCAN", "program": "The DFT code, phono3py 4.13 and FourPhonon 1.3, with our own scripts for the force constants", "known_error": "In our test of r²SCAN near 300 K on 7 crystals with such strongly damped phonons, it was typically a factor of 1.4 from the measured value, and mostly too low."}, "notes": ["The crystal is taken as perfectly ordered, and any mixing of its elements on one kind of site, as in a solid solution, would usually lower the conductivity, and greatly if their masses differ widely.", "The conductivity is a mean over directions, for the perfect lattice as it is at 0 K, whether or not that survives to this temperature.", "The force constants were fitted to the forces in 118 randomly displaced supercells, with Born charges found by perturbation theory with r²SCAN.", "The strongest bonds set the cubic forces' share, which says little of a loosely held atom.", "The carriers' medians are weighted by the heat that each mode carries, and that of the free path needn't be the product of the other two. These medians follow whichever modes still carry the heat, so more scattering can raise them.", "Branches are counted from the lowest at each wavevector.", "The phonons' mesh has 810 wavevectors, and a listed mode's share of the heat is that of all its equivalent wavevectors together. The modes nearest Γ also stand for the longer waves that the mesh misses, so their shares, and those of the lowest frequencies, depend on the mesh. The four-phonon rates are sampled at random, so the lifetime and share of a mode that is scattered mostly that way can be far off.", "Tunnelling between branches is in the conductivity, and is left out of the shares of the heat and of the medians.", "The grains' walls are taken to scatter every phonon. The values by axis within one grain have the bulk crystal's tunnelling.", "Wavevectors q are in the reciprocal axes of the conventional cell.", "The remaining notes are on the crystal's structure and ground state.", "The gap of an oxide of Zn, Cd, In or tetravalent Sn in r²SCAN is often half the real one."], "caution": "Some of these results are doubtful; see the notes after them.", "values": {"conductivity_W_per_m_K": 2.8, "conductivity_by_axis_W_per_m_K": {"a": 2.5, "b": 2.8, "c": 3.2}, "isotopically_pure_conductivity_W_per_m_K": 2.8, "conductivity_in_100_nm_grains_W_per_m_K": 2.2, "conductivity_by_axis_within_one_100_nm_grain_W_per_m_K": {"a": 1.8, "b": 2.0, "c": 2.6}, "frequency_below_which_heat_is_carried_in_100_nm_grains_cm-1": {"50%": 56, "90%": 387}, "percent_of_heat_by_the_lowest_three_branches_in_100_nm_grains": 62, "lattice_thermal_diffusivity_mm2_per_s": 0.89, "isochoric_heat_capacity_MJ_per_m3_K": 3.17, "heat_carriers": {"median_free_path_nm": 27, "median_speed_km_per_s": 2.4, "median_lifetime_ps": 8.4, "percent_of_heat_capacity_that_carries_half_the_heat": 0.41}, "frequency_below_which_heat_is_carried_cm-1": {"50%": 48, "90%": 284}, "percent_of_heat_by_frequency_cm-1": {"0 to 50": 55, "50 to 100": 27, "100 to 150": 7, "150 to 200": 1, "200 to 250": 0, "250 to 300": 1, "300 to 350": 1, "350 to 400": 1, "400 to 450": 1, "450 to 500": 2, "over 500": 3}, "percent_of_heat_by_branch": {"1": 22, "2": 25, "3": 25, "4": 4, "5": 3, "6": 2, "7 to 36": 18}, "modes_that_carry_the_most_heat": [{"branch": 3, "at": "q = (1/5, 0, 0)", "equivalent_wavevectors": 2, "frequency_cm-1": 37, "speed_km_per_s": 5.4, "lifetime_ps": 24, "percent_of_heat": 3.9}, {"branch": 3, "at": "q = (0, 1/9, 0)", "equivalent_wavevectors": 2, "frequency_cm-1": 35, "speed_km_per_s": 5.3, "lifetime_ps": 26, "percent_of_heat": 3.8}, {"branch": 2, "at": "q = (0, 1/9, 0)", "equivalent_wavevectors": 2, "frequency_cm-1": 19, "speed_km_per_s": 2.9, "lifetime_ps": 80, "percent_of_heat": 3.5}, {"branch": 3, "at": "q = (1/5, 1/9, 0)", "equivalent_wavevectors": 4, "frequency_cm-1": 48, "speed_km_per_s": 4.9, "lifetime_ps": 13, "percent_of_heat": 3.0}, {"branch": 3, "at": "q = (1/5, 1/9, 1/9)", "equivalent_wavevectors": 8, "frequency_cm-1": 61, "speed_km_per_s": 4.5, "lifetime_ps": 7.7, "percent_of_heat": 2.7}, {"branch": 3, "at": "q = (1/5, 0, 1/9)", "equivalent_wavevectors": 4, "frequency_cm-1": 51, "speed_km_per_s": 4.8, "lifetime_ps": 11, "percent_of_heat": 2.6}, {"branch": 3, "at": "q = (0, 1/9, 1/9)", "equivalent_wavevectors": 4, "frequency_cm-1": 52, "speed_km_per_s": 4.8, "lifetime_ps": 9.9, "percent_of_heat": 2.3}, {"branch": 2, "at": "q = (1/5, 1/9, 0)", "equivalent_wavevectors": 4, "frequency_cm-1": 25, "speed_km_per_s": 2.6, "lifetime_ps": 35, "percent_of_heat": 2.3}], "heat_capacity_weighted_anharmonic_linewidth_percent_of_frequency": 6.0, "cubic_forces_at_classical_thermal_displacements_percent_of_harmonic": 27, "four_phonon_percent_of_heat_carrying_phonons_scattering": 20, "tunnelling_percent_of_conductivity": 18}, "structure": {"cell": {"a": 10.066, "b": 5.78, "c": 4.972}, "sites": [["Cd", "8b", 0.1554, 0.186, 0], ["Be", "4a", 0, 0.3484, 0.4795], ["O", "4a", 0, 0.4127, 0.1562], ["O", "8b", 0.1367, 0.1936, 0.5453]], "relaxed_in": "r²SCAN", "starting_structure": "a calculated one from the Alexandria database"}, "ground_state": {"method": "r²SCAN", "program": "dft", "energy_above_hull_meV_per_atom": 82, "magnetic_order": "none"}, "notes_on_the_results": {"notes": ["The conductivity would be 25% higher without four-phonon scattering, and 1% lower in the relaxation-time approximation.", "Our own correction for the longest sound waves, which phono3py's mesh samples poorly, gives 14% of the conductivity.", "Tunnelling isn't calculated again for the mean values without four-phonon scattering, with one isotope of each element and in grains, but is held at 0.50 W/(m K).", "By the fitted force constants, the lowest optical mode at Γ is 77 cm⁻¹, with 91% of its kinetic energy on Cd; and the lowest mode of the waves that double the cell, at q = (0, 0, 1/2), is 31 cm⁻¹, with 87% of its kinetic energy on Cd and 13% on O. Under 40 cm⁻¹ the fit can be off by tens of cm⁻¹, and can hide a weak instability.", "At 600 K its phonons are strongly damped. Heat then also shifts their frequencies, which is left out, and can change the value by a third or more.", "A separate calculation of its harmonic spectrum, by frozen waves, found no imaginary mode at its own wavevectors."]}, "run_times": {"this_property": ["Drawing of randomly displaced supercells: 2 s on 4 vCPUs (Intel Xeon).", "r²SCAN single point, 96 runs: from 8 s (36 atoms, 24 k-points) to 26 s (60 atoms, 18 k-points) on 16 vCPUs (AMD EPYC), summing to 24 min.", "r²SCAN single point, 26 runs (36 atoms): from 18 s to 30 s (both of those: 18 k-points) on 4 vCPUs (AMD EPYC), summing to 11 min.", "r²SCAN DFPT permittivity and Born charges with their ground state (12 atoms, 160 k-points, further k-points of its own for the field's response): 65 s on 16 vCPUs (AMD EPYC).", "phono3py and FourPhonon, phonon Boltzmann transport with three-phonon scattering and randomly sampled four-phonon processes, after a fit of force constants to given forces (12 atoms, 810 three-phonon q-points): 6.0 min on 16 vCPUs (AMD EPYC).", "Together these used 9.0 vCPU-hours."]}}